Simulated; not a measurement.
{"material": "amorphous SiO₂/largely crystalline HfO₂ with an oxide layer of 50% Al and 50% Eu", "family": "dipole layers between amorphous silica and largely crystalline hafnia", "design": {"dopant": "Eu", "codopant": "Al", "share": 50}, "added_cations_1e14_per_cm2": {"Al": 3.63, "Eu": 3.63}, "method": "Learned potentials made this structure. NEP89 quenched the two films, and PET-MAD relaxed them, and then, with every mass set to 25 u, melted the middle of the stack at 5000 K, held it at 3200 K for 4.5 ps, cooled it to 1400 K in 9 ps and then to 100 K, and relaxed it. r²SCAN in VASP at 420 eV (PAW, Γ point, dipole correction) then relaxed it for up to 12 steps, towards 0.12 eV/Å. Atoms tagged 0 stayed where the potentials put them, and those tagged 2 moved as one body. A threshold shift is the vacuum step of a blank, which is the same stack with a layer of HfO₂, less this stack's. The learned potential is poor for open 4f shells, so it melted Y in place of Eu, and only the DFT relaxation tells the two apart. There Eu is trivalent, with its 4f electrons held in the core, so their levels are left out of the gap. Our DFT code has no PAW file of Eu, Gd or Yb with 4f in the core, so VASP calculated these cells. The undoped ones are our DFT code's.", "check_against_measurements": "This method missed its check: for six elements, differences between mean shifts were 0.32 V off, where 0.25 was allowed and predicting no change gives 0.44. That supports a large change's direction, and not its size. The other quantities are unchecked. Measured with Al alone, in other stacks: +40 mV for each 10¹⁴/cm² (Suarez-Segovia et al., IEEE Electron Device Letters), and +0.12 V for 0.56 nm of its oxide (Zheng et al., IEEE Transactions on Electron Devices, 2022). No measured shift was compared for Eu.", "limits": "There is no silicon channel, gate metal or fixed charge, and the layer was put at the interface by hand. The potentials have no explicit long-range electrostatics. PET-MAD's energies favour large dipoles more than r²SCAN's do, so it probably exaggerates differences between layers. The slab's free faces can set its gap. The melt's height is fixed by an assumed volume for each oxide, which the added thickness mostly repeats.", "note": "This is one small glass. Its step scatters from glass to glass by 0.6 to 1.2 V, depending on the layer, so only the mean of many is a prediction. A state's shares are of its weight inside VASP's PAW spheres, and another division would give other shares.", "zero_of_the_shifts": "The blank only adds HfO₂ to HfO₂, which should shift nothing, yet its vacuum step lies 0.26 ± 0.05 V from that of the stack with no layer, for an unknown cause. So the zero of these shifts is unsure by about that much, and those from the blank were mostly more negative than the measured ones. This layer's mean shift is negative from the blank and positive from the stack with no layer, so the calculation doesn't show which way it moves a threshold.", "threshold_shift_of_all_cells_V": {"mean": -0.202, "standard_error": 0.072, "cells": 128, "mean_from_the_stack_with_no_layer": 0.062}, "r2SCAN": {"vacuum_step_hafnia_less_silica_eV": -1.83, "slab_gap_eV": 3.505, "highest_filled_state_shares": {"O": 0.95, "Si": 0.01, "Hf": 0.01, "Eu": 0.04, "Al": 0.0}, "lowest_empty_state_shares": {"O": 0.16, "Si": 0.0, "Hf": 0.69, "Eu": 0.14, "Al": 0.0}, "threshold_shift_V": 0.245, "largest_force_left_eV_per_angstrom": 0.469, "dopants": {"Al": {"effective_coordination_number": 4.36, "oxygen_bond_angstrom": 1.821, "share_of_its_oxygens_on_Si": 0.27, "share_of_its_oxygens_on_Hf": 0.6}, "Eu": {"effective_coordination_number": 5.33, "oxygen_bond_angstrom": 2.316, "share_of_its_oxygens_on_Si": 0.16, "share_of_its_oxygens_on_Hf": 0.74}}, "Si_O_Si_bridges": 44, "oxygens_on_one_Si": 8, "O_O_bonds": 0}, "structure_from_the_learned_potentials": {"cell_angstrom": [10.5, 10.5, 29.0], "elements": "O O Si O O O O Si O O O Si O O O Si O Si Si O O O O O O O Si O Si Si O O O Si O O Si O Si O Si O O O O Si O O Si O Si O O O O Si O O Si O O Si Si O O Si Si O Si Si O O O Hf O Hf O Hf Hf Hf Hf Hf O O O O O Hf O O O O O O O Hf O Hf O Hf O Hf O O Hf O Hf O Hf O O O Hf O O O O Hf O O O O O Hf O Hf Hf O O O Hf O Hf O O O O Hf O Hf O O O O Eu O Al Al O O O Eu O O O Al O Eu Eu Al O O O O", "tags": "01110110011110011111010011011001010100000110011000001100011110110000110111122212122222121112121122212221112212111122212212121121121111112222212111111111111111111111", "positions_angstrom": [[8.967, 6.445, 8.355], [0.49, 9.971, 13.173], [1.204, 3.44, 12.108], [5.071, 6.645, 10.013], [9.405, 0.626, 8.241], [8.508, 5.841, 12.572], [9.248, 4.768, 10.41], [9.169, 3.607, 6.486], [5.308, 5.463, 5.527], [5.067, 3.131, 13.711], [8.597, 8.355, 13.065], [7.821, 7.315, 12.158], [8.501, 0.158, 15.265], [7.286, 8.563, 8.118], [1.901, 3.538, 7.768], [1.02, 0.478, 11.989], [8.737, 0.546, 10.852], [2.024, 4.337, 9.173], [9.699, 10.448, 9.698], [3.067, 9.437, 9.946], [4.008, 9.13, 7.607], [3.608, 4.709, 9.291], [6.119, 5.39, 7.96], [0.86, 5.498, 9.028], [5.026, 10.488, 11.47], [7.246, 0.876, 13.004], [3.455, 10.267, 8.603], [8.325, 3.046, 12.105], [3.6, 9.675, 11.483], [6.698, 5.622, 6.408], [3.082, 10.198, 5.445], [0.626, 0.124, 10.446], [2.336, 0.606, 7.779], [1.03, 9.683, 14.694], [7.866, 4.524, 6.061], [0.527, 1.978, 12.333], [9.377, 0.523, 6.614], [7.292, 7.122, 6.052], [1.704, 3.716, 6.165], [3.676, 7.601, 5.312], [1.979, 0.696, 6.184], [2.614, 0.337, 12.096], [6.2, 7.104, 12.458], [3.804, 6.419, 7.492], [4.608, 0.813, 9.126], [4.113, 3.551, 12.492], [6.642, 1.847, 10.52], [8.884, 2.026, 6.161], [8.414, 7.812, 9.029], [9.402, 3.874, 8.071], [4.685, 5.792, 8.683], [0.396, 0.261, 6.036], [1.585, 3.544, 10.513], [3.764, 8.41, 12.41], [2.661, 4.949, 5.602], [9.754, 5.168, 8.976], [0.123, 4.007, 5.803], [0.27, 4.604, 12.693], [7.754, 1.55, 11.671], [4.344, 5.149, 12.162], [7.875, 7.477, 10.547], [7.172, 8.71, 6.484], [8.185, 4.545, 11.563], [4.302, 2.594, 11.196], [8.358, 9.813, 6.115], [4.127, 9.036, 5.991], [3.829, 6.07, 5.909], [2.122, 2.226, 5.608], [5.502, 5.979, 11.431], [5.124, 1.34, 10.573], [5.762, 9.239, 5.818], [9.597, 8.862, 9.348], [7.159, 2.507, 15.511], [5.357, 3.549, 15.618], [0.259, 4.61, 15.528], [3.812, 9.289, 22.154], [0.311, 5.408, 23.633], [2.059, 1.453, 23.257], [10.347, 6.014, 14.063], [7.308, 4.045, 22.164], [4.07, 8.119, 18.137], [2.06, 6.705, 23.262], [9.05, 5.456, 21.682], [7.312, 7.853, 23.688], [9.048, 0.205, 21.67], [0.31, 7.851, 23.684], [7.367, 9.536, 20.053], [0.31, 4.042, 22.159], [2.082, 1.71, 17.957], [3.74, 6.734, 19.623], [7.3, 1.438, 19.185], [5.563, 8.175, 21.873], [3.489, 4.274, 15.865], [2.059, 5.454, 21.678], [8.819, 6.29, 15.287], [2.007, 5.431, 16.119], [7.308, 2.6, 23.686], [7.31, 9.291, 22.154], [9.056, 2.929, 21.87], [9.112, 5.406, 19.585], [9.059, 8.175, 21.87], [0.309, 9.29, 22.155], [7.304, 0.158, 23.628], [9.498, 10.156, 17.764], [6.819, 6.822, 16.57], [0.26, 1.479, 19.666], [9.056, 1.454, 23.256], [5.558, 2.928, 21.872], [2.126, 0.284, 19.56], [5.561, 5.457, 21.68], [4.032, 1.532, 19.582], [6.527, 5.153, 15.614], [3.693, 3.049, 18.302], [5.058, 9.868, 17.811], [3.811, 0.155, 23.627], [2.062, 2.926, 21.867], [0.31, 2.598, 23.679], [8.932, 0.411, 19.565], [5.557, 0.206, 21.668], [3.81, 7.85, 23.684], [7.294, 4.604, 20.073], [2.06, 8.176, 21.87], [6.034, 7.11, 18.498], [5.562, 6.704, 23.266], [1.845, 4.214, 18.076], [5.486, 5.466, 19.539], [5.558, 1.451, 23.257], [8.36, 5.663, 17.775], [0.17, 6.724, 19.418], [0.302, 0.158, 23.626], [5.696, 0.248, 19.514], [3.697, 4.273, 20.029], [1.999, 5.708, 19.51], [2.138, 6.832, 17.646], [0.106, 4.109, 19.828], [0.476, 9.454, 19.959], [7.307, 5.408, 23.644], [9.059, 6.706, 23.266], [3.807, 2.598, 23.686], [3.81, 4.042, 22.16], [2.057, 0.203, 21.674], [9.821, 2.453, 17.205], [3.81, 5.408, 23.636], [3.821, 9.463, 20.052], [0.416, 8.432, 17.974], [6.671, 4.88, 11.104], [8.652, 8.918, 14.745], [9.74, 0.81, 16.414], [4.733, 7.448, 16.294], [2.359, 9.491, 17.903], [1.648, 6.591, 14.583], [3.441, 0.361, 16.321], [5.323, 0.08, 14.936], [10.383, 8.612, 15.294], [2.611, 9.351, 14.893], [6.912, 0.916, 14.71], [7.098, 8.343, 15.361], [8.63, 4.154, 16.122], [4.821, 8.564, 14.281], [0.604, 2.751, 18.459], [4.625, 2.07, 16.817], [5.281, 4.324, 17.946], [0.83, 0.499, 15.665], [2.577, 3.46, 12.965]]}, "structure_after_r2SCAN": {"cell_angstrom": [10.5, 10.5, 29.0], "elements": "O O Si O O O O Si O O O Si O O O Si O Si Si O O O O O O O Si O Si Si O O O Si O O Si O Si O Si O O O O Si O O Si O Si O O O O Si O O Si O O Si Si O O Si Si O Si Si O O O Hf O Hf O Hf Hf Hf Hf Hf O O O O O Hf O O O O O O O Hf O Hf O Hf O Hf O O Hf O Hf O Hf O O O Hf O O O O Hf O O O O O Hf O Hf Hf O O O Hf O Hf O O O O Hf O Hf O O O O Eu O Al Al O O O Eu O O O Al O Eu Eu Al O O O O", "tags": "01110110011110011111010011011001010100000110011000001100011110110000110111122212122222121112121122212221112212111122212212121121121111112222212111111111111111111111", "positions_angstrom": [[8.967, 6.445, 8.355], [0.386, 9.818, 12.964], [1.147, 3.395, 12.102], [5.059, 6.595, 10.031], [9.405, 0.626, 8.241], [8.439, 5.757, 12.606], [9.234, 4.749, 10.41], [9.169, 3.607, 6.486], [5.308, 5.463, 5.527], [4.956, 2.918, 13.738], [8.29, 8.301, 13.062], [7.71, 7.203, 12.112], [8.246, -0.505, 15.265], [7.286, 8.563, 8.118], [1.901, 3.538, 7.768], [1.005, 0.418, 11.926], [8.755, 0.543, 10.841], [2.018, 4.327, 9.177], [9.706, 10.452, 9.682], [3.026, 9.43, 9.914], [4.008, 9.13, 7.607], [3.602, 4.701, 9.288], [6.119, 5.39, 7.96], [0.86, 5.498, 9.028], [4.993, 10.379, 11.451], [7.259, 0.749, 13.008], [3.455, 10.267, 8.603], [8.312, 2.981, 12.142], [3.564, 9.577, 11.452], [6.698, 5.622, 6.408], [3.082, 10.198, 5.445], [0.656, 0.173, 10.357], [2.336, 0.606, 7.779], [0.85, 9.307, 14.44], [7.866, 4.524, 6.061], [0.512, 1.911, 12.33], [9.377, 0.523, 6.614], [7.292, 7.122, 6.052], [1.704, 3.716, 6.165], [3.676, 7.601, 5.312], [1.979, 0.696, 6.184], [2.591, 0.23, 12.118], [6.105, 6.923, 12.424], [3.804, 6.419, 7.492], [4.608, 0.813, 9.126], [4.045, 3.399, 12.519], [6.608, 1.791, 10.588], [8.884, 2.026, 6.161], [8.414, 7.812, 9.029], [9.402, 3.874, 8.071], [4.685, 5.792, 8.683], [0.396, 0.261, 6.036], [1.56, 3.533, 10.519], [3.66, 8.211, 12.227], [2.661, 4.949, 5.602], [9.754, 5.168, 8.976], [0.123, 4.007, 5.803], [0.204, 4.556, 12.694], [7.744, 1.473, 11.702], [4.324, 4.987, 12.165], [7.839, 7.405, 10.519], [7.172, 8.71, 6.484], [8.177, 4.471, 11.559], [4.219, 2.48, 11.204], [8.358, 9.813, 6.115], [4.127, 9.036, 5.991], [3.829, 6.07, 5.909], [2.122, 2.226, 5.608], [5.454, 5.81, 11.389], [5.1, 1.258, 10.599], [5.762, 9.239, 5.818], [9.587, 8.857, 9.379], [6.986, 1.933, 15.521], [5.25, 2.996, 15.682], [0.062, 4.388, 15.502], [3.529, 8.564, 21.996], [0.028, 4.682, 23.476], [1.776, 0.727, 23.099], [10.331, 5.92, 14.147], [7.024, 3.32, 22.006], [3.776, 7.441, 18.079], [1.777, 5.979, 23.104], [8.767, 4.73, 21.524], [7.029, 7.127, 23.531], [8.765, -0.521, 21.513], [0.027, 7.125, 23.526], [7.084, 8.846, 19.907], [0.027, 3.316, 22.001], [1.844, 1.093, 17.854], [3.487, 6.04, 19.556], [7.049, 0.74, 19.062], [5.28, 7.449, 21.715], [3.273, 3.447, 15.946], [1.776, 4.729, 21.52], [8.731, 6.355, 15.403], [1.935, 4.807, 16.055], [7.024, 1.874, 23.528], [7.026, 8.566, 21.996], [8.773, 2.203, 21.712], [8.85, 4.669, 19.449], [8.776, 7.449, 21.712], [0.026, 8.564, 21.997], [7.021, -0.568, 23.47], [9.248, 9.493, 17.629], [6.528, 6.274, 16.529], [-0.015, 0.768, 19.487], [8.772, 0.729, 23.098], [5.275, 2.203, 21.714], [1.854, -0.385, 19.412], [5.278, 4.731, 21.522], [3.742, 0.819, 19.439], [6.447, 4.616, 15.488], [3.444, 2.419, 18.155], [4.801, 9.169, 17.685], [3.528, -0.57, 23.469], [1.778, 2.2, 21.709], [0.027, 1.873, 23.521], [8.657, -0.31, 19.434], [5.274, -0.52, 21.51], [3.527, 7.124, 23.526], [7.02, 3.904, 19.936], [1.777, 7.45, 21.712], [5.769, 6.499, 18.459], [5.278, 5.978, 23.109], [1.577, 3.577, 17.973], [5.234, 4.826, 19.426], [5.275, 0.725, 23.099], [8.1, 5.027, 17.665], [-0.091, 5.971, 19.307], [0.019, -0.568, 23.469], [5.422, -0.413, 19.356], [3.463, 3.573, 19.885], [1.746, 5.023, 19.408], [1.95, 6.164, 17.591], [-0.167, 3.374, 19.716], [0.18, 8.751, 19.827], [7.024, 4.683, 23.486], [8.776, 5.98, 23.108], [3.524, 1.872, 23.528], [3.527, 3.316, 22.003], [1.774, -0.523, 21.516], [9.599, 1.876, 17.052], [3.527, 4.682, 23.478], [3.547, 8.752, 19.911], [0.141, 7.702, 17.827], [6.659, 4.761, 11.054], [8.377, 8.194, 14.824], [9.477, 0.208, 16.328], [4.429, 6.721, 16.252], [2.092, 8.844, 17.785], [1.726, 6.116, 14.632], [3.281, -0.202, 16.217], [5.163, -0.396, 14.762], [10.317, 8.069, 14.835], [2.415, 8.939, 14.656], [6.779, 0.372, 14.626], [6.695, 7.811, 15.347], [8.481, 3.624, 15.911], [4.61, 8.029, 14.172], [0.355, 2.1, 18.34], [4.58, 1.433, 16.862], [5.028, 3.784, 17.787], [0.554, -0.039, 15.56], [2.503, 3.405, 12.989]]}, "run_times": ["melt and quench of 2 cells with the learned potential PET-MAD, 64 runs (164 atoms): 2,429 to 6,359 s each on 4 vCPUs (AMD EPYC, Intel Xeon).", "r²SCAN relaxation in VASP, 128 runs (164 atoms): 1,006 to 4,947 s each on 16 vCPUs (AMD EPYC, Intel Xeon).", "HSE06 single point in VASP, 4 runs (164 atoms): 1,212 to 1,855 s each on 16 vCPUs (AMD EPYC)."]}